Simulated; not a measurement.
{"formula": "SnAsTe3", "space_group": "R3m", "property": "one free layer's structure and bands, and the energy to peel it off the crystal", "method": {"name": "r²SCAN+rVV10", "program": "dft", "known_error": "In our tests its exfoliation energies lay within the wide scatter of measurements for three crystals and 35% under the one measurement for a fourth, and of gapless layers only graphene has been compared, whose work function it put 0.3 eV too low."}, "notes": ["The layer is polar, so its work functions are for its lower face and then its upper one, by the heights in its structure.", "The layer's values leave out spin–orbit coupling.", "The shortest contact between the crystal's layers is Te–Te.", "The layer was relaxed with about 14 Å of vacuum between its images, keeping its symmetry, and wasn't tested for distortions or unstable vibrations. Its cell is converged to about 0.3% by its stress, with any steps made between relaxations in fixed cells.", "The space group and the ground state are the bulk crystal's, as are the sizes of the errors in the later notes, though their warnings about the method hold for the layer too."], "values": {"exfoliation_energy_meV_per_Å2": 22.1, "exfoliation_energy_meV_per_atom": 65, "layer_band_gap_eV": 0.0, "layer_states_at_fermi_level_per_eV_per_atom": 0.44, "layer_work_function_eV": [4.96, 4.99], "layer_step_in_vacuum_level_eV": 0.03, "layer_magnetic_order": "none", "layer_thickness_between_outermost_nuclei_Å": 7.14, "layer_strain_when_freed_percent": -0.7, "layer_spacing_in_the_crystal_Å": 10.1, "shortest_contact_between_layers_Å": 3.82}, "structure": {"free_layer": {"layer_group_in_its_standard_setting": "p3m1", "cell": {"a": 4.102, "b": 4.102, "gamma": 120.0}, "columns": ["element", "x", "y", "height_Å"], "atoms": [["Sn", 0.0, 0.0, 1.873], ["As", 0.3333, 0.6667, -2.001], ["Te", 0.0, 0.0, -3.572], ["Te", 0.6667, 0.3333, -0.188], ["Te", 0.3333, 0.6667, 3.572]], "relaxed_in": "r²SCAN+rVV10"}, "bulk_crystal": {"cell": {"a": 4.131, "c": 30.296}, "sites": [["Sn", "3a", 0, 0, 0], ["As", "3a", 0, 0, 0.2061], ["Te", "3a", 0, 0, 0.3897], ["Te", "3a", 0, 0, 0.5995], ["Te", "3a", 0, 0, 0.8213]], "relaxed_in": "r²SCAN+rVV10", "starting_structure": "a calculated one, made by putting other elements into a structure from the Materials Project or the Crystallography Open Database and relaxing it with the learned potential PET-OMat"}}, "ground_state": {"method": "r²SCAN+rVV10", "program": "dft", "energy_above_hull_meV_per_atom": 26, "magnetic_order": "none"}, "run_times": {"this_property": ["r²SCAN+rVV10 single point, 6 runs (5 atoms): from 14 s (196 k-points, cell with vacuum) to 60 s (1,372 k-points) on 4 vCPUs (AMD EPYC), summing to 3.3 min.", "r²SCAN+rVV10 single point (5 atoms, 1,372 k-points): 32 s on 16 vCPUs (AMD EPYC).", "r²SCAN+rVV10 relaxation in a fixed cell, 3 runs (5 atoms, 196 k-points, cell with vacuum, 5 steps): 10 to 11 s each on 16 vCPUs (AMD EPYC), summing to 31 s.", "r²SCAN+rVV10 single point with band energies (5 atoms, 196 k-points, bands at 102 k-points, cell with vacuum): 14 s on 16 vCPUs (AMD EPYC).", "Together these used 34 vCPU-minutes."]}}